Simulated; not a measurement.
{"formula": "Mg2SnI6", "space_group": "C2/m", "property": "relaxed structure and formation energy", "method": {"name": "r²SCAN+rVV10", "program": "our DFT code", "known_error": "On layered crystals in our tests, it missed measured formation enthalpies by 0.08 eV per atom and volumes by 1.9% on average. Its competing phases and elements may have used any of our builds. Put on one zero, their energies agreed within 0.13 meV per atom in nine of ten, but about one magnetic run in fifty ended in another state."}, "notes": ["The values with spin–orbit coupling rest on a further run, with no atom moved. All the others leave it out. In our tests on six compounds, our DFT code and VASP differed by 0.01 eV per atom on average in the coupling's effect on the formation energy.", "The hull is built from a list of measured and predicted phases of these elements, in the same method. Most of those were relaxed by a learned potential and then loosely by DFT, which in a few left the potential's cell as it was.", "A label such as I1 counts that element's sites, in the structure's order.", "The formation energy is relative to hcp Mg, grey Sn and solid I₂.", "Our list of phases has no other structure of this formula, so none was compared.", "The gap of a halide in r²SCAN+rVV10 is typically 25 to 35% too narrow, by our tests.", "With spin–orbit coupling a gap in r²SCAN+rVV10 is usually too narrow, so it needn't be nearer the real one than the gap without."], "values": {"formation_energy_eV_per_atom": -0.977, "energy_above_hull_meV_per_atom": 12, "cohesive_energy_eV_per_atom": 2.73, "band_gap_eV": 2.69, "gap_is_direct": false, "least_direct_gap_eV": 2.83, "density_g_per_cm3": 4.66, "volume_Å3_per_atom": 36.8, "magnetic_order": "none", "formation_energy_with_spin_orbit_eV_per_atom": -0.958, "band_gap_with_spin_orbit_eV": 2.5, "least_direct_gap_with_spin_orbit_eV": 2.59, "dimensions_of_bonding": 2, "is_polar": false, "nearest_neighbours_Å": {"Mg–I": 2.92, "Sn–I": 3.15}, "neighbours": {"Mg": "6 I (1 at 2.92, 1 at 2.93 and 4 at 2.95 Å) [MgI₆ octahedron]", "Sn": "6 I (4 at 3.15 and 2 at 3.16 Å) [SnI₆ octahedron, angles 85 to 95°]", "I1": "2 Mg at 2.95 Å and 1 Sn at 3.16 Å", "I2": "3 Mg (1 at 2.92 and 2 at 2.95 Å)", "I3": "1 Mg at 2.93 Å and 2 Sn at 3.15 Å"}, "lowest_mixture_of_other_formulas": [{"formula": "MgI2", "space_group": "P-3m1", "share_of_atoms": 0.667, "formation_energy_eV_per_atom": -1.223, "structure_is_from": "the Materials Project"}, {"formula": "SnI2", "space_group": "P3m1", "share_of_atoms": 0.333, "formation_energy_eV_per_atom": -0.523, "structure_is_by_analogy": true}], "energy_above_that_mixture_meV_per_atom": 12}, "structure": {"cell": {"a": 15.878, "b": 4.24, "c": 10.16, "beta": 104.43}, "sites": [["Mg", "4i", 0.3304, 0, 0.6613], ["Sn", "2a", 0, 0, 0], ["I", "4i", 0.0379, 0, 0.3202], ["I", "4i", 0.3018, 0, 0.3657], ["I", "4i", 0.3489, 0, 0.9558]], "relaxed_in": "r²SCAN+rVV10", "before_relaxation": {"source": "a calculated one from the Alexandria database", "space_group": "C2/m", "cell": {"a": 16.724, "b": 4.299, "c": 11.295, "beta": 110.98}, "sites": [["Mg", "4i", 0.3299, 0, 0.6602], ["Sn", "2a", 0, 0, 0], ["I", "4i", 0.04, 0, 0.2996], ["I", "4i", 0.3006, 0, 0.3875], ["I", "4i", 0.349, 0, 0.9308]]}}, "notes_on_the_results": {"notes": ["DFT reaches this structure both by itself and after a learned potential has taken the relaxation's first steps. No distortion of lower symmetry was looked for, except any that an order of spins or orbitals brings, so the crystal may be unstable against one.", "Through its 6 I, Mg shares edges with 4 Mg and 2 Sn. Through its 6 I, Sn shares edges with 4 Mg and 2 Sn.", "The strongest bonds, judged by their lengths, form layers, and the shortest contact between those is I–I at 4.07 Å.", "No moments survive from a start with parallel spins.", "The band gap is indirect, from the zone-boundary point k = (1, 0, 0) to a point near k = (0, 0.3, 0.5). The least direct gap lies at the zone-boundary point k = (1, 0, −0.5). Here k is in the reciprocal axes of the conventional cell."]}, "run_times": {"relaxation_and_ground_state": ["The learned potential PET-MAD, first guess at the structure, which DFT may not use (9 atoms): 12 s on 4 vCPUs (Intel Xeon).", "Our DFT code, r²SCAN+rVV10 single point, 3 runs (9 atoms): from 14 s (25 k-points) to 32 s (36 k-points, spin-polarised) on 4 vCPUs (Intel Xeon), summing to 76 s.", "Our DFT code, r²SCAN+rVV10 relaxation, 2 runs (9 atoms): 10 s (120 k-points, 2 steps) and 11 s (36 k-points, 6 steps) on 16 vCPUs (Intel Xeon).", "Our DFT code, r²SCAN+rVV10 relaxation, 2 runs (9 atoms): 18 s (25 k-points, 2 steps) and 36 s (20 k-points, 6 steps) on 4 vCPUs (Intel Xeon).", "Our DFT code, r²SCAN+rVV10 single point with band energies, 2 runs (9 atoms, 36 k-points): 5 s (bands at 56 k-points) and 8 s (bands at 78 k-points) on 16 vCPUs (AMD EPYC).", "Our DFT code, r²SCAN+rVV10 single point with band energies (9 atoms, 36 k-points, bands at 10 k-points): 18 s on 4 vCPUs (Intel Xeon).", "Our DFT code, r²SCAN+rVV10+SOC single point with band energies, 2 runs (9 atoms, 25 k-points): 6 s (with a search for the band edges over many further k-points) and 15 s (bands at 11 k-points) on 16 vCPUs.", "Together these used 25 vCPU-minutes."]}}